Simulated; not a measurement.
{"formula": "SrBi2Ta2O9", "space_group": "Cmc2_1", "property": "a dopant's or impurity's charge states, levels and formation energy", "of": {"defect": "Mo on Ta's site"}, "series": ["Guests on Ta's site in SrBi2Ta2O9 (Cmc2_1)", "Mo on Ta's site in different crystals"], "results": {"r²SCAN": {"method": {"name": "r²SCAN supercell at one k-point, searched from several starting structures in PBEsol, corrected for its size, and set against HSE06's band edges, with the energies of the states that are stable or nearly so from a larger supercell of 252 atoms", "program": "VASP 6.6.1 for the supercells and the alignment of the band edges, and our DFT code for the host's permittivities, gap in HSE06 and competing phases, with our own scripts for the search, the relaxations and the size correction", "known_error": "As it's run here, against 33 measured levels of 4d and 5d metals on a site (21 in Si or Ge), this method was 0.18 eV off on average, or 14% of the gap (35% at worst), and mostly too high, where guessing mid-gap is 26% off. Any that it didn't find in the gap (5) count as at its edge. That passed our mark. The tests of the method as it's run here weren't blind: the calculation, and our rules for which values count, were refined after results on those cases had been seen, though nothing was fitted to them. Formation energies were checked only for 8 interstitial 3d metals in Si, and were 0.43 eV (16%) from measured ones on average, and mostly too low.", "formation_energies": "They are VASP's, all raised by 0.08 eV, which is our DFT code's difference from it on single points at a charge of +1, each with its own elements. That is because VASP's PAW files here are lighter."}, "values": {"host_band_gap_in_HSE06_eV": 3.77, "stable_charges": [1, 0, -1], "transition_levels": [{"charges": "+1/0", "above_valence_band_eV": 2.66, "below_conduction_band_eV": 1.11}, {"charges": "0/-1", "above_valence_band_eV": 3.51, "below_conduction_band_eV": 0.26}], "formation_energy_with_fermi_level_at_valence_band_top_eV": {"+1": -1.94, "0": 0.72, "-1": 4.23}, "formation_energy_with_fermi_level_in_mid_gap_eV": -0.06, "growth_for_these_energies": {"favours_the_defect": "most", "chemical_potentials_from_elements_at_0_K_eV": {"Mo": -2.77, "Ta": -5.82}, "in_equilibrium_with": ["elemental Bi", "solid Bi₄Ta₂O₁₁ from the Materials Project", "solid BiTaO₄ from the Materials Project", "solid SrMoO₄ from the Materials Project"]}, "unpaired_electrons": {"+1": 0, "0": 1, "-1": 0}, "capture_of_a_carrier": {"charge_before": 0, "captures": "hole", "zero_phonon_line_eV": 2.66, "relaxation_energy_eV": 0.84, "mean_phonon_energy_meV": 84, "huang_rhys_factor": 10.0, "classical_barrier_to_nonradiative_capture_eV": 0.99, "emission_peak_if_radiative_eV": 1.82, "emission_width_at_300_K_eV": 0.65}}, "bader_charges": {"method": "Bader's partition of r²SCAN's density in our DFT code, on VASP's structures and spins, in units of e. They are usually much smaller than formal charges.", "by_the_cell's_charge": {"+1": {"guest": 2.89, "atom_that_it_replaces": 3.02, "nearest_neighbours": [{"element": "O", "count": 6, "mean_charge": -1.21, "in_the_perfect_crystal": -1.32}]}, "0": {"guest": 2.66, "atom_that_it_replaces": 3.02, "nearest_neighbours": [{"element": "O", "count": 6, "mean_charge": -1.24, "in_the_perfect_crystal": -1.32}]}, "−1": {"guest": 2.48, "atom_that_it_replaces": 3.02, "nearest_neighbours": [{"element": "O", "count": 6, "mean_charge": -1.26, "in_the_perfect_crystal": -1.32}]}}}, "second_code": {"method": "Our DFT code repeated the stable states in r²SCAN as single points on VASP's structures and spins, with its own PAW files and its own energies of the elements. It then searched each for a lower electronic state, with the spin free and the atoms held. The structures, the band edges, any change in a larger supercell and any hydrogen-like estimate are taken from the first calculation, so those aren't checked.", "levels_above_valence_band": {"(+1/0)": {"VASP_eV": 2.66, "dft_eV": 2.65, "difference_as_percent_of_the_gap": -0.2}, "(0/−1)": {"VASP_eV": 3.51, "dft_eV": 3.52, "difference_as_percent_of_the_gap": 0.4}}, "formation_energy_from_the_elements_in_mid_gap": {"VASP_eV": 2.91, "dft_eV": 2.99, "difference_as_percent": 2.6}, "search_by_charge": {"+1": "It found no state more than 0.05 eV lower.", "0": "It found no state more than 0.05 eV lower.", "−1": "It found no state more than 0.05 eV lower."}}, "g0w0": {"method": "Our DFT code ran G₀W₀ from r²SCAN, without spin–orbit coupling, on the host's own cell, with a k-mesh of 5×5×2, and on the defect's closed shells, with the supercell's 112 sites and one k-point. A closed shell's quasiparticle gives the level with the atoms held, and our own code corrects that for the cell's size, taking its charge as a point. VASP's energy of the relaxation that follows is added where an electron leaves, and subtracted where one arrives. A level that takes several electrons at once is the mean of its steps. These levels weren't converged in the cell's size or checked against measurements, and a d or f level can depend strongly on the functional from which G₀W₀ starts.", "host's_gap_eV": 4.11, "levels": {"(+1/0)": {"r²SCAN's_level_as_percent_of_HSE06's_gap": 71, "G₀W₀'s_level_above_its_valence_band_eV": 2.72, "as_percent_of_its_gap": 66, "steps": [{"from_charge": 1, "to_charge": 0, "G₀W₀'s_level_with_the_atoms_held_eV": 3.48, "r²SCAN's_relaxation_energy_eV": 0.78, "change_in_a_larger_supercell_eV": 0.02}]}, "(0/−1)": {"r²SCAN's_level_as_percent_of_HSE06's_gap": 93, "G₀W₀'s_level_above_its_valence_band_eV": 3.62, "as_percent_of_its_gap": 88, "steps": [{"from_charge": -1, "to_charge": 0, "G₀W₀'s_level_with_the_atoms_held_eV": 3.19, "r²SCAN's_relaxation_energy_eV": 0.44, "change_in_a_larger_supercell_eV": -0.01}]}}}}, "HSE06": {"method": {"name": "HSE06 supercell at one k-point, with the atoms relaxed from where r²SCAN left them after a search in PBEsol, and also from where the other hybrid did, and corrected for its size, with r²SCAN's changes of energy in a larger supercell of 252 atoms", "program": "Our DFT code, after the semilocal runs in VASP 6.6.1, with our own scripts for the search, the relaxations and the size correction", "known_error": "As it's run here, against 33 measured levels of 4d and 5d metals on a site (21 in Si or Ge), this method was 0.12 eV off on average, or 10% of the gap (32% at worst), and mostly too high, where guessing mid-gap is 26% off. Any that it didn't find in the gap (6) count as at its edge. That passed our mark. The tests of the method as it's run here weren't blind: the calculation, and our rules for which values count, were refined after results on those cases had been seen, though nothing was fitted to them."}, "values": {"host_band_gap_eV": 3.76, "stable_charges": [1, 0, -1], "transition_levels": [{"charges": "+1/0", "above_valence_band_eV": 2.45, "below_conduction_band_eV": 1.31}, {"charges": "0/-1", "above_valence_band_eV": 3.41, "below_conduction_band_eV": 0.35}], "capture_of_a_carrier": {"charge_before": 0, "captures": "hole", "zero_phonon_line_eV": 2.45, "relaxation_energy_eV": 0.99, "mean_phonon_energy_meV": 86, "huang_rhys_factor": 11.5, "classical_barrier_to_nonradiative_capture_eV": 0.54, "emission_peak_if_radiative_eV": 1.46, "emission_width_at_300_K_eV": 0.71}}}, "DD-RSH-CAM": {"method": {"name": "DD-RSH-CAM supercell at one k-point, with the atoms relaxed from where r²SCAN left them after a search in PBEsol, and also from where the other hybrid did, and corrected for its size, with r²SCAN's changes of energy in a larger supercell of 252 atoms", "program": "Our DFT code, after the semilocal runs in VASP 6.6.1, with our own scripts for the search, the relaxations and the size correction", "known_error": "As it's run here, against 31 measured levels of 4d and 5d metals on a site (21 in Si or Ge), this method was 0.17 eV off on average, or 13% of the gap (32% at worst), and mostly too high, where guessing mid-gap is 25% off. Any that it didn't find in the gap (6) count as at its edge. That passed our mark. It gave no value for 2 more. The tests of the method as it's run here weren't blind: the calculation, and our rules for which values count, were refined after results on those cases had been seen, though nothing was fitted to them."}, "values": {"host_band_gap_eV": 4.43, "stable_charges": [1, 0, -1], "transition_levels": [{"charges": "+1/0", "above_valence_band_eV": 2.64, "below_conduction_band_eV": 1.79}, {"charges": "0/-1", "above_valence_band_eV": 3.37, "below_conduction_band_eV": 1.06}], "capture_of_a_carrier": {"charge_before": 0, "captures": "hole", "zero_phonon_line_eV": 2.64, "relaxation_energy_eV": 1.11, "mean_phonon_energy_meV": 86, "huang_rhys_factor": 12.9, "classical_barrier_to_nonradiative_capture_eV": 0.53, "emission_peak_if_radiative_eV": 1.53, "emission_width_at_300_K_eV": 0.76}}}}, "agreement": "The functionals r²SCAN, HSE06 and DD-RSH-CAM agree that this defect can turn positive (a donor level) or negative (an acceptor level), and that it is stable at a charge of +1, 0 and −1. A level counts here however deep it is, and needn't dope the crystal. Of the levels that can be compared, (0/−1) differs most: r²SCAN, HSE06 and DD-RSH-CAM put it 93%, 91% and 76% of the way up their gaps, and differ by 17% of the gap. These results aren't independent: the hybrids start from r²SCAN's structures and spins, or from each other's, and try no other charge, and r²SCAN takes HSE06's band edges. At a charge of −1 their spins differ, with a net moment of 0 μB in r²SCAN, 0 μB in HSE06 and 2 μB in DD-RSH-CAM.", "formation_energy_from_the_elements_in_mid_gap": {"about": "The guest comes from its element at 0 K, and any atom that it replaces returns to its own, so no compound limits their chemical potentials. The Fermi level is in the middle of HSE06's gap, and each method has its own lowest charge there. The elements have r²SCAN's structures and magnetic orders in each method, but for weak moments and moves worth under 0.05 eV, and any change that r²SCAN found in a larger supercell is added in each. Unless it's noted otherwise, the r²SCAN and rev-vdW-DF2 values are VASP's, shifted by our DFT code's difference from it on single points in r²SCAN. The HSE06 value comes from the same code and supercells as its levels, with no dispersion forces. The rev-vdW-DF2 value comes from single points in VASP on r²SCAN's structures and spins, at each charge within 0.5 eV of the lowest in r²SCAN. HSE06's and rev-vdW-DF2's formation energies haven't been checked against measurements. HSE06's value rests on elemental Mo and Ta, and a hybrid is poorly suited to a metal with partly filled d bands.", "r²SCAN": {"program": "VASP, shifted towards our DFT code", "charge": 1, "energy_eV": 2.99}, "HSE06": {"program": "our DFT code", "charge": 1, "energy_eV": 3.26, "by_charge_with_fermi_level_at_valence_band_top_eV": {"+1": 1.38, "0": 3.83, "−1": 7.24}}, "rev-vdW-DF2": {"program": "VASP, shifted towards our DFT code", "charge": 1, "energy_eV": 2.7}, "agreement": {"on_the_sign": "they agree", "spread_eV": 0.56, "spread_as_percent_of_the_mean_size": 19}}, "explaining_quantities": {"about": "These are for the first supercell, and the charges that came out stable, except those whose energy is only an estimate. Each functional relaxes from the last one's structure, and stops once it's predicted to gain under 8 meV more (16 in r²SCAN, after its first step), so distances may be a few hundredths of an Å off its own minimum, or still the last one's. One k-point can split bonds that should be equal, by as much as 6% for a soft centre in a narrow gap, and so a splitting of that size doesn't show a real distortion. A guest's move off its site may be false too. Orbitals are Kohn–Sham ones at the supercell's one k-point, which misses the band edges, and count from that functional's own valence-band top with no correction for the cell's charge, so they aren't transition levels. The nearest atoms needn't all be bonded.", "host_band_edges_on_r²SCAN's_structure_with_the_mean_potentials_aligned": {"r²SCAN": {"valence_band_top_eV": 0.0, "conduction_band_bottom_eV": 2.92}, "HSE06": {"valence_band_top_eV": -0.57, "conduction_band_bottom_eV": 3.2}}, "host_static_permittivity_in_r²SCAN_principal_values": [65.8, 75.7, 85.4], "r²SCAN": {"moments_and_shares": "within VASP's atomic spheres", "nearest_atoms_of_the_replaced_atom_Å": {"O": [1.89, 1.95, 1.96, 2.01, 2.03, 2.12]}, "by_charge": {"+1": {"no_atom_moved_in_this_functional": true, "nearest_atoms_Å": {"O": [1.78, 1.86, 1.87, 1.99, 2.01, 2.04]}, "guest_off_its_site_Å": 0.05, "largest_move_of_a_host_atom_Å": 0.15, "the_cell's_moment_μB": 0, "highest_filled_orbital": {"eV": -0.04, "percent_on_the_guest": 0}, "lowest_empty_orbital": {"eV": 2.36, "percent_on_the_guest": 61}}, "0": {"nearest_atoms_Å": {"O": [1.77, 1.96, 1.98, 2.0, 2.03, 2.05]}, "guest_off_its_site_Å": 0.02, "largest_move_of_a_host_atom_Å": 0.14, "the_cell's_moment_μB": 1, "moment_on_the_guest_μB": 0.75, "highest_filled_orbital": {"eV": 1.85, "percent_on_the_guest": 65}, "lowest_empty_orbital": {"eV": 3.03, "percent_on_the_guest": 66}}, "-1": {"nearest_atoms_Å": {"O": [1.78, 1.98, 2.01, 2.01, 2.03, 2.09]}, "guest_off_its_site_Å": 0.01, "largest_move_of_a_host_atom_Å": 0.14, "the_cell's_moment_μB": 0, "highest_filled_orbital": {"eV": 2.78, "percent_on_the_guest": 57}, "lowest_empty_orbital": {"eV": 3.29, "percent_on_the_guest": 0}}}}, "HSE06": {"moments_and_shares": "Hirshfeld's and Voronoi's, in our DFT code", "nearest_atoms_of_the_replaced_atom_Å": {"O": [1.88, 1.94, 1.95, 2.01, 2.04, 2.09]}, "by_charge": {"+1": {"nearest_atoms_Å": {"O": [1.76, 1.84, 1.85, 1.99, 2.02, 2.03]}, "guest_off_its_site_Å": 0.05, "largest_move_of_a_host_atom_Å": 0.16, "the_cell's_moment_μB": 0, "highest_filled_orbital": {"eV": -0.02, "percent_on_the_guest": 0}, "lowest_empty_orbital": {"eV": 3.34, "percent_on_the_guest": 45}}, "0": {"nearest_atoms_Å": {"O": [1.75, 1.96, 1.97, 2.01, 2.03, 2.04]}, "guest_off_its_site_Å": 0.02, "largest_move_of_a_host_atom_Å": 0.15, "the_cell's_moment_μB": 1, "moment_on_the_guest_μB": 0.75, "highest_filled_orbital": {"eV": 1.58, "percent_on_the_guest": 53}, "lowest_empty_orbital": {"eV": 3.93, "percent_on_the_guest": 26}}, "-1": {"nearest_atoms_Å": {"O": [1.82, 2.0, 2.04, 2.04, 2.05, 2.09]}, "guest_off_its_site_Å": 0.02, "largest_move_of_a_host_atom_Å": 0.11, "the_cell's_moment_μB": 0, "highest_filled_orbital": {"eV": 2.56, "percent_on_the_guest": 54}, "lowest_empty_orbital": {"eV": 4.17, "percent_on_the_guest": 0}}}}, "DD-RSH-CAM": {"moments_and_shares": "Hirshfeld's and Voronoi's, in our DFT code", "nearest_atoms_of_the_replaced_atom_Å": {"O": [1.87, 1.94, 1.94, 2.02, 2.04, 2.08]}, "by_charge": {"+1": {"nearest_atoms_Å": {"O": [1.74, 1.82, 1.84, 2.01, 2.01, 2.05]}, "guest_off_its_site_Å": 0.06, "largest_move_of_a_host_atom_Å": 0.18, "the_cell's_moment_μB": 0, "highest_filled_orbital": {"eV": -0.03, "percent_on_the_guest": 0}, "lowest_empty_orbital": {"eV": 4.0, "percent_on_the_guest": 46}}, "0": {"nearest_atoms_Å": {"O": [1.73, 1.95, 1.97, 2.01, 2.02, 2.05]}, "guest_off_its_site_Å": 0.03, "largest_move_of_a_host_atom_Å": 0.17, "the_cell's_moment_μB": 1, "moment_on_the_guest_μB": 0.79, "highest_filled_orbital": {"eV": 1.19, "percent_on_the_guest": 53}, "lowest_empty_orbital": {"eV": 4.68, "percent_on_the_guest": 22}}, "-1": {"nearest_atoms_Å": {"O": [1.9, 1.96, 2.03, 2.04, 2.05, 2.08]}, "guest_off_its_site_Å": 0.02, "largest_move_of_a_host_atom_Å": 0.09, "the_cell's_moment_μB": 2, "moment_on_the_guest_μB": 1.55, "highest_filled_orbital": {"eV": 1.85, "percent_on_the_guest": 54}, "lowest_empty_orbital": {"eV": 4.82, "percent_on_the_guest": 2}}}}}, "structure": {"host": {"relaxed_in": "r²SCAN", "relaxed_by": "our DFT code", "cell": {"a": 25.143, "b": 5.553, "c": 5.558}, "sites": [["Sr", "4a", 0, 0.2478, 0], ["Bi", "8b", 0.1999, 0.2819, 0.0875], ["Ta", "8b", 0.0833, 0.2521, 0.4973], ["O", "4a", 0, 0.2068, 0.4833], ["O", "8b", 0.0675, 0.4914, 0.7453], ["O", "8b", 0.0836, 0.0127, 0.2263], ["O", "8b", 0.1567, 0.317, 0.4776], ["O", "8b", 0.2503, 0.0204, 0.2961]], "starting_structure": "a measured one from the Crystallography Open Database"}, "defect_in_r²SCAN": {"supercell_vectors_Å": [[0.0, 0.0, -11.117], [0.0, 11.105, -5.558], [12.571, -2.776, 0.0]], "the_16_nearest_atoms_from_the_guest_by_charge_Å": {"+1": [["O", 1.74, 0.33, -0.13], ["O", 0.06, -1.43, 1.19], ["O", -0.34, 1.28, 1.32], ["O", 0.04, -1.3, -1.5], ["O", -0.34, 1.4, -1.4], ["O", -2.02, -0.23, -0.1], ["Sr", -2.08, -2.76, -0.02], ["Sr", -2.06, 0.0, -2.78], ["Sr", -2.06, 2.78, -0.02], ["Sr", -2.08, -0.01, 2.78], ["Bi", 2.99, 0.17, -2.4], ["Ta", 0.04, 2.79, 2.77], ["Ta", 0.04, 2.76, -2.8], ["Ta", 0.04, -2.78, -2.8], ["Ta", 0.03, -2.8, 2.78], ["O", 1.87, 2.38, 2.63]], "0": [["O", 1.74, 0.32, -0.07], ["O", 0.0, -1.45, 1.32], ["O", -0.39, 1.34, 1.4], ["O", 0.01, -1.38, -1.45], ["O", -0.37, 1.43, -1.39], ["O", -2.04, -0.23, -0.06], ["Sr", -2.06, -0.01, -2.75], ["Sr", -2.06, -2.76, 0.01], ["Sr", -2.06, 2.77, 0.02], ["Sr", -2.06, -0.02, 2.79], ["Bi", 2.98, 0.17, -2.38], ["Ta", 0.02, 2.74, 2.76], ["Ta", 0.02, 2.75, -2.77], ["Ta", 0.02, -2.79, 2.76], ["Ta", 0.02, -2.79, -2.77], ["Bi", 2.97, 2.66, 0.5]], "-1": [["O", 1.75, 0.31, -0.04], ["O", -0.03, -1.44, 1.36], ["O", -0.01, -1.42, -1.42], ["O", -0.41, 1.37, 1.41], ["O", -0.37, 1.42, -1.41], ["O", -2.07, -0.24, -0.06], ["Sr", -2.04, -0.02, -2.74], ["Sr", -2.04, 2.76, 0.02], ["Sr", -2.05, -2.77, 0.02], ["Sr", -2.04, -0.02, 2.79], ["Bi", 2.98, 0.16, -2.36], ["Ta", 0.01, 2.72, 2.75], ["Ta", 0.01, 2.73, -2.76], ["Ta", 0.01, -2.78, 2.75], ["Ta", 0.01, -2.79, -2.76], ["Bi", 2.96, 2.64, 0.5]]}}}, "notes": {"on all the methods": ["Charges from +1 to −1 were calculated, in a supercell of 112 atoms whose images lie 11.1 Å apart. There, at one mean-value k-point, away from Γ, VASP relaxed 32 defect structures with PBEsol, and then, with r²SCAN, the best at each charge that the defect held. A relaxation stops, often at its first step in the second functional, once it is predicted to gain under 4 meV more in the first or 8 meV in the second (16 after its first step), and that gain is counted. One that runs out of steps may have up to 50 meV left. The size correction (after Kumagai and Oba) uses a static permittivity of 66 to 85 by axis. Of the structures in PBEsol, 12 began from random distortions, at charges of +1, 0 and −1. Where PBEsol left other forms near the best there, the lowest few were relaxed in r²SCAN too. That stage found no clearly lower state that is counted.", "Only the nearest neighbours are listed, so longer bonds may be left out.", "Every value leaves out spin–orbit coupling, which in r²SCAN narrows the host's gap by 0.02 eV (1%).", "The host was relaxed with its symmetry kept. On a coarser k-mesh that both codes took, VASP's gap with the supercell's PAW files differs from our DFT code's in HSE06 by −0.061 eV (−1.6%), and in DD-RSH-CAM by −0.062 eV (−1.4%). The conduction-band bottom is set by our DFT code's gap, so depths below it from VASP's cells would change by as much against VASP's own.", "DD-RSH-CAM's share of exact exchange comes from the electronic permittivity in r²SCAN, and wasn't made self-consistent. Fitted to the screening in the random-phase approximation on r²SCAN's bands, its inverse range is 1.40 Å⁻¹.", "The search can still miss a lower structure. In 91 settled defects of a random sample, twelve further random starting structures at each charge that they held lowered the least energy at some Fermi level by over 0.1 eV in 11, in r²SCAN's first supercell. The median of those falls was 0.4 eV (17% of the gap), and the largest 1.9 eV. Counting unstable charges too, 27 of 424 states fell by over 0.1 eV. This record's values include no such further random structures.", "To scale any error here, 0.1 eV is 2.7% of this crystal's gap in HSE06. The tests and other runs of ours that the methods' notes cite mostly used earlier builds of the programs."], "on r²SCAN": ["Aligned by the mean electrostatic potential, HSE06's valence-band top lies 0.57 eV below r²SCAN's, and its conduction-band bottom 0.28 eV above r²SCAN's, whose gap is 2.92 eV with the supercell's settings. Unless it is said below, a deep level stays put while those edges move, so its depth changes by that edge's shift.", "With r²SCAN, VASP also relaxed the states that are stable or nearly so in a larger supercell, of 252 atoms whose images lie 15.1 Å apart, and corrected them likewise. That changed their energies by −0.01 eV at +1, +0.01 eV at 0 and 0.00 eV at −1. The results include those changes, while the structures and the relaxation that follows a capture are the first cell's. Any other charge takes the change of the nearest one that was repeated. Counting from the valence-band top, the first cell alone gave (+1/0) at 2.64 eV; (0/−1) at 3.52 eV.", "At a charge of +1, it has 6 O at 1.78 to 2.04 Å, where Ta had 6 O at 1.88 to 2.11 Å. At a charge of 0, with one unpaired electron and 73% of the atoms' spin on one Mo, it has 6 O at 1.77 to 2.05 Å, where Ta had 6 O at 1.88 to 2.11 Å. At a charge of −1, it has 6 O at 1.78 to 2.09 Å, where Ta had 6 O at 1.88 to 2.11 Å.", "At a charge of 0 the defect can capture a hole from the valence-band top, which frees 2.66 eV. The atoms then move, by 2.0 amu^½ Å in mass-weighted distance, and give 0.84 eV to phonons, so the emission peaks at 1.82 eV. Of that relaxation, 0.30 eV is the correction for the cell's size, mostly for the ions' polarisation beyond it. The motion and its forces are only those within the cell. By the forces that set off that motion, the phonons' mean energy is 84 meV, and so the Huang–Rhys factor is 10.0. That makes the band 0.63 eV wide at half its height in the cold, and 0.65 eV at 300 K. The two states' parabolas cross 0.99 eV up, which is the classical barrier to capture without light. Any error in HSE06's gap passes into these energies. Stiff modes rule the phonons' mean energy, so the Huang–Rhys factor is a lower bound. This isn't the light of a transition within Mo's own d or f shells, which wasn't calculated. The hole is taken from its band's edge, though by this method it first traps itself in this crystal, by 0.61 eV, which would lower the zero-phonon line by as much. In our tests of an earlier version of this method in GaN, emission peaks were 0.15 to 0.9 eV too low, or 4 to 26% of its gap.", "Where Mo has a partly filled d or f shell, its levels are less sure, since r²SCAN misplaces such a shell.", "O₂ is taken as no richer than at 1000 K and 1 bar, and all else is at 0 K. With the Fermi level less than 1.94 eV above the valence-band top its energy is below zero, so it would form until it had pushed the Fermi level back.", "The level (0/−1) lies inside r²SCAN's own conduction band, and would leave the gap if it moved with that edge to HSE06's. In such a compound of Bi and Ta, HSE06's gap may be too wide as well as too narrow, and the levels' depths err with it. The edges' error also passes into the formation energies of charged states, and of those with a shallow or localised carrier.", "The chemical potentials rest on energies at 0 K in r²SCAN, by our DFT code, of the elements, the host and any competing phases, each relaxed within its symmetry and searched for lower magnetic states in small cells. Those phases were picked from lists of known and predicted crystals by earlier calculations and learned potentials' estimates, so one may have been missed. Unmeasured cells that seem to be only the host with a little of the guest weren't counted."], "on HSE06": ["Our DFT code then relaxed the perfect cell and four of the defect's structures in HSE06, on the same lattice. The perfect cell's atoms moved by up to 0.07 Å, which gained 0.29 eV, and the defect's structures were given the same moves beforehand. The valence-band top and the gap of 3.76 eV are HSE06's by our DFT code for the crystal's own cell, whose atoms were relaxed likewise, but on a k-mesh and with its symmetry kept. That narrowed the gap by 0.01 eV.", "At each structure's end our DFT code searched for a lower electronic state, with the net spin free. The atoms were held in that search, so it can miss a state that is lower only once they have moved. At a charge of −1 the state that counts is that search's, with opposed moments and no net spin, and lies 0.09 eV below the state with no net spin from which the search began, which is part of its gain on relaxing.", "At a charge of −1 the defect was also relaxed from the structure and spin that it has in DD-RSH-CAM, which gave no clearly lower state that it holds tightly.", "With r²SCAN, VASP also relaxed the states that are stable or nearly so in a larger supercell, of 252 atoms whose images lie 15.1 Å apart, and corrected them likewise. That changed their energies by −0.01 eV at +1, +0.01 eV at 0 and 0.00 eV at −1. HSE06 wasn't run in that cell, and its energies at those charges are given the same changes. Any other charge takes the change of the nearest one that was repeated.", "As the Fermi level rises through the gap, the defect's charge goes from +1 to 0, then −1. (+1/0) lies 2.45 eV above the valence-band top and 1.31 eV below the conduction-band bottom. (0/−1) lies 3.41 eV above the valence-band top and 0.35 eV below the conduction-band bottom.", "Counting from the valence-band top, the study from r²SCAN's energies, in HSE06's gap of 3.77 eV on r²SCAN's structure, has (+1/0) at 2.66 eV; (0/−1) at 3.51 eV.", "At a charge of +1, it has 6 O at 1.76 to 2.03 Å, where Ta had 6 O at 1.87 to 2.09 Å. At a charge of 0, with one unpaired electron and 69% of the atoms' spin on one Mo, it has 6 O at 1.75 to 2.04 Å, where Ta had 6 O at 1.87 to 2.09 Å. At a charge of −1, it has 6 O at 1.82 to 2.09 Å, where Ta had 6 O at 1.87 to 2.09 Å.", "The defect's own relaxation in HSE06 gained 0.04 eV at +1, 0.02 eV at 0 and 0.15 eV at −1.", "At a charge of 0 the defect can capture a hole from the valence-band top, which frees 2.45 eV. The atoms then move, by 2.2 amu^½ Å in mass-weighted distance, and give 0.99 eV to phonons, so the emission peaks at 1.46 eV. Of that relaxation, 0.31 eV is the correction for the cell's size, mostly for the ions' polarisation beyond it. The motion and its forces are only those within the cell. By the forces that set off that motion, the phonons' mean energy is 86 meV, and so the Huang–Rhys factor is 12. That makes the band 0.68 eV wide at half its height in the cold, and 0.71 eV at 300 K. The two states' parabolas cross 0.54 eV up, which is the classical barrier to capture without light. Any error in HSE06's gap passes into these energies. Stiff modes rule the phonons' mean energy, so the Huang–Rhys factor is a lower bound. This isn't the light of a transition within Mo's own d or f shells, which wasn't calculated. This hybrid's light, as it's calculated here, wasn't checked against measurement.", "Where Mo has a partly filled d or f shell, its levels are less sure, since its starting structures and spins come from semilocal functionals, and a hybrid too can misplace such a shell.", "In such a compound of Bi and Ta, HSE06's gap may be too wide as well as too narrow, and the levels' depths err with it."], "on DD-RSH-CAM": ["Our DFT code then relaxed the perfect cell and four of the defect's structures in DD-RSH-CAM, on the same lattice. The perfect cell's atoms moved by up to 0.13 Å, which gained 1.06 eV, and the defect's structures were given the same moves beforehand. The valence-band top and the gap of 4.43 eV are DD-RSH-CAM's by our DFT code for the crystal's own cell, whose atoms were relaxed likewise, but on a k-mesh and with its symmetry kept. That narrowed the gap by 0.03 eV. DD-RSH-CAM's share of exact exchange falls from 100% at short range to 19% at long range, which is the inverse of the crystal's electronic permittivity, and is half way between at 0.3 Å. Where a band edge is made of d levels whose shell isn't full, DD-RSH-CAM's gap can be far too wide: by 1 to 3 eV in the monoxides from MnO to NiO (Liu et al., 2020, J. Phys.: Condens. Matter 32, 015502). In our tests it is 0.7 eV too wide in TiO₂, whose shell is empty, and in LiCoO₂, whose cobalt has no moment, it is 6.5 eV where HSE06 gives 4.2.", "At each structure's end our DFT code searched for a lower electronic state, with the net spin free. The atoms were held in that search, so it can miss a state that is lower only once they have moved. At a charge of −1 the state that counts is that search's, with two unpaired electrons, and lies 0.36 eV below the state with no net spin from which the search began, which is part of its gain on relaxing.", "At a charge of −1 the defect was also relaxed from the structure and spin that it has in HSE06, which gave the state that counts, whose gain on relaxing is from there.", "With r²SCAN, VASP also relaxed the states that are stable or nearly so in a larger supercell, of 252 atoms whose images lie 15.1 Å apart, and corrected them likewise. That changed their energies by −0.01 eV at +1, +0.01 eV at 0 and 0.00 eV at −1. DD-RSH-CAM wasn't run in that cell, and its energies at those charges are given the same changes. Any other charge takes the change of the nearest one that was repeated.", "As the Fermi level rises through the gap, the defect's charge goes from +1 to 0, then −1. (+1/0) lies 2.64 eV above the valence-band top and 1.79 eV below the conduction-band bottom. (0/−1) lies 3.37 eV above the valence-band top and 1.06 eV below the conduction-band bottom.", "Counting from the valence-band top, the study from r²SCAN's energies, in HSE06's gap of 3.8 eV, has (+1/0) at 2.66 eV; (0/−1) at 3.51 eV. That puts (+1/0) 1.11 eV and (0/−1) 0.26 eV below HSE06's conduction-band bottom.", "At a charge of +1, it has 6 O at 1.74 to 2.05 Å, where Ta had 6 O at 1.87 to 2.07 Å. At a charge of 0, with one unpaired electron and 71% of the atoms' spin on one Mo, it has 6 O at 1.73 to 2.05 Å, where Ta had 6 O at 1.87 to 2.07 Å. At a charge of −1, with two unpaired electrons and 77% of the atoms' spin on one Mo, it has 6 O at 1.90 to 2.08 Å, where Ta had 6 O at 1.87 to 2.07 Å.", "The defect's own relaxation in DD-RSH-CAM gained 0.07 eV at +1, 0.03 eV at 0 and 0.39 eV at −1.", "At a charge of 0 the defect can capture a hole from the valence-band top, which frees 2.64 eV. The atoms then move, by 2.4 amu^½ Å in mass-weighted distance, and give 1.11 eV to phonons, so the emission peaks at 1.53 eV. Of that relaxation, 0.31 eV is the correction for the cell's size, mostly for the ions' polarisation beyond it. The motion and its forces are only those within the cell. By the forces that set off that motion, the phonons' mean energy is 86 meV, and so the Huang–Rhys factor is 13. That makes the band 0.73 eV wide at half its height in the cold, and 0.76 eV at 300 K. The two states' parabolas cross 0.53 eV up, which is the classical barrier to capture without light. Any error in DD-RSH-CAM's gap passes into these energies. Stiff modes rule the phonons' mean energy, so the Huang–Rhys factor is a lower bound. This isn't the light of a transition within Mo's own d or f shells, which wasn't calculated. This hybrid's light, as it's calculated here, wasn't checked against measurement.", "Where Mo has a partly filled d or f shell, its levels are less sure, since its starting structures and spins come from semilocal functionals, and a hybrid too can misplace such a shell."]}, "run_times": ["HSE06 single point, with a search for lower states, in our DFT code, 2 runs (112 atoms): 396 to 852 s each on 8 vCPUs (AMD EPYC).", "HSE06 relaxation, with a search for lower states, in our DFT code, 5 runs (112 atoms): 1,200 to 33,495 s each on 8 vCPUs (AMD EPYC, Intel Xeon).", "HSE06 band edges of the host in our DFT code (28 atoms): 61 s on 16 vCPUs (AMD EPYC).", "HSE06 relaxation of the host's own cell in our DFT code (28 atoms): 318 s on 8 vCPUs (AMD EPYC).", "HSE06 band edges of the host in our DFT code (28 atoms): 111 s on 8 vCPUs (AMD EPYC).", "DD-RSH-CAM single point, with a search for lower states, in our DFT code, 2 runs (112 atoms): 525 to 1,713 s each on 8 vCPUs (AMD EPYC).", "DD-RSH-CAM relaxation, with a search for lower states, in our DFT code, 5 runs (112 atoms): 2,359 to 38,921 s each on 8 vCPUs (AMD EPYC, Intel Xeon).", "DD-RSH-CAM band edges of the host in our DFT code (28 atoms): 129 s on 16 vCPUs (AMD EPYC).", "DD-RSH-CAM relaxation of the host's own cell in our DFT code (28 atoms): 524 s on 8 vCPUs (AMD EPYC).", "DD-RSH-CAM band edges of the host in our DFT code (28 atoms): 783 s on 8 vCPUs (Intel Xeon).", "HSE06 single point of a reference in our DFT code, 2 runs (1 atoms): 21 to 27 s each on 8 vCPUs (AMD EPYC).", "r²SCAN single point, with a search for lower states, in our DFT code, 4 runs (112 atoms): 127 to 741 s each on 8 vCPUs (AMD EPYC).", "r²SCAN single point of a reference in our DFT code, 2 runs (1 atoms): 4 s each on 8 vCPUs (AMD EPYC).", "G₀W₀ of the host in our DFT code (28 atoms): 226 s on 16 vCPUs (AMD EPYC).", "G₀W₀ of a doped supercell in our DFT code, 2 runs (112 atoms): 180 to 239 s each on 16 vCPUs (AMD EPYC)."]}